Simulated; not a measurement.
{"formula": "Cs5S2F", "space_group": "C2/c", "property": "band gap under pressure", "method": {"name": "r²SCAN+rVV10, from cells of slightly less and more volume with the shape and atoms relaxed, at 0 K", "program": "dft", "known_error": "In our tests of r²SCAN on nine mostly stiff crystals without moments, the gap's dE/d ln V was on average 1.0 eV from the measured one and its dE/dP 7 meV per GPa, though a soft crystal's error per GPa can be many times that."}, "notes": ["The remaining notes are on the crystal's structure and ground state.", "The gap in r²SCAN+rVV10 is typically 20 to 30% too narrow, by our tests."], "structure": {"cell": {"a": 17.999, "b": 8.202, "c": 7.936, "beta": 92.74}, "sites": [["Cs", "4e", 0, 0.0276, 0.25], ["Cs", "8f", 0.091, 0.3529, 0.9631], ["Cs", "8f", 0.2284, 0.0447, 0.2937], ["S", "8f", 0.106, 0.2457, 0.5364], ["F", "4c", 0.25, 0.25, 0]], "relaxed_in": "r²SCAN+rVV10", "starting_structure": "a calculated one from the Alexandria database"}, "values": {"gap_slope_with_pressure_meV_per_GPa": 362, "gap_slope_with_log_volume_eV": -5.51, "least_direct_gap_slope_with_log_volume_eV": -5.51, "hydrostatic_bulk_modulus_GPa": 15.2}, "ground_state": {"method": "r²SCAN+rVV10", "program": "dft", "energy_above_hull_meV_per_atom": 11, "band_gap_eV": 2.74, "magnetic_order": "none"}, "notes_on_the_results": {"notes": ["With 2% less and more volume (steps of 0.02 in ln V), and the shape and atoms relaxed, the pressure changes by +0.31 and −0.30 GPa, which is a bulk modulus of 15.2 GPa. Each 1% of volume changes a by 0.32%, b by −0.20% and c by 0.89%, and the angles too.", "The r²SCAN+rVV10 gap changes by +110 meV when squeezed and by −110 meV when stretched, so dE/d ln V is −5.51 eV and dE/dP is 362.1 meV per GPa.", "The gap stays direct, so the least direct gap has nearly the same slope."]}, "run_times": {"this_property": ["r²SCAN+rVV10 relaxation in a fixed cell, 9 runs (16 atoms, 70 k-points): from 18 s (1 step) to 2.0 min (3 steps) on 16 vCPUs (Intel Xeon), summing to 5.8 min.", "r²SCAN+rVV10 single point with band energies, 3 runs (16 atoms, 18 k-points, bands at 26 k-points): 5 to 13 s each on 16 vCPUs, summing to 29 s.", "Together these used 1.7 vCPU-hours."]}}